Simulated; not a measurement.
{"step": "SiCl2I2* → SiCl2I* + I*", "face": "NbSi₂(10-12)", "about": "Part of a network of reactions for the thermal atomic layer deposition of NbSi2 on itself. The slab was cut from the crystal at rev-vdW-DF2's lattice (a = 4.810, c = 6.607 Å), and is 7.6 Å thick, with its lowest 52% of atoms held and Si outermost. In rev-vdW-DF2 it had the lowest surface energy, by only 1 to 3%, of 24 endings of 6 low-index faces that aren't polar, each in its smallest cell, at chemical potentials midway between those of the film's equilibria with its two neighbouring solids. In rev-vdW-DF2's tests of this slab with Cl, CO and an adatom, a finer k-mesh than the energies' moved an energy of adsorption by up to 0.006 eV (0.5%), a wider cell (where the site was the same) by 0.01 eV (1.0%), and more held layers by 0.03 eV (2.5%), where the percentages are of those energies' mean size.", "method": "Plane-wave PAW DFT in our DFT code. rev-vdW-DF2 made the structures and vibrations, from starts that learned potentials proposed, and r²SCAN+rVV10, optB88-vdW and RPBE are single points on those structures. optB88-vdW is close kin to rev-vdW-DF2, so their agreement shows little, and RPBE has no dispersion, so it binds large fragments too weakly. A star marks what is adsorbed. Each fragment is alone in its cell on a clean face, where a film that grows is crowded and rough. Energies are electronic, with no zero-point energy unless they say so. The slab is Nb27Si60, with its lowest 45 atoms held, in a cell of 1.53 nm² by 27.5 Å, with a dipole correction. Its k-mesh is 2×2 shifted for structures and 3×3 shifted for energies, which are extrapolated from a Gaussian smearing of 0.2 eV. Each energy had a search for lower electronic states. rev-vdW-DF2's also tested for a magnet, and the other methods have spin only where it found one. Wavenumbers are with the slab held still, so by the reduced mass the stretch of a bond to one of its atoms is too low, by up to about half where that atom is much the lighter. Reactants and products are each at their lowest found, and apart, from runs that aren't among those timed here. For a metal complex that any cycle doses, a whole silane, H2, O2, O3 and N2O, that is only among the forms in which it lands from the gas. Free molecules and solids were relaxed in rev-vdW-DF2 too, in cells and meshes of their own, and each method has one cutoff for them and the slab. Atoms count as bonded within 1.22 times the sum of their covalent radii plus 0.1 Å, and hollows of different stacking aren't told apart.", "search": "The learned potential PET-MAD began 18 scans and 40 guesses with the bonds half made, and refined the lowest, which it also tried at 24 other places. Another learned potential climbed from 32 copies of the lowest tops. DFT tried 4 of the lowest paths, and a lower one may exist. Moves between sites and conformers are taken to be faster than the step. One calculator jumped between all these structures, which is the likely cause of any warning on its trajectory's energy.", "known_errors": ["Against 15 barriers of small molecules on Ru, Rh, Ir and NiAl, derived from measurements (three are those of functionals that match molecular beams, one of them RPBE), the mean absolute error was 0.41 eV (46% of the mean size) in rev-vdW-DF2, 0.50 (55%) in r²SCAN+rVV10, 0.35 (39%) in optB88-vdW and 0.16 (18%) in RPBE. On average rev-vdW-DF2 put the 7 from the gas 0.56 eV (77%) too low, the 5 splittings on the surface 0.29 eV (31%) too low and the 3 recombinations 0.28 eV (22%) too high. In rev-vdW-DF2, 29 differences between them of over 0.2 eV (0.87 on average) were 58% off, and 86% had the right sign. So rev-vdW-DF2 missed our pass mark (0.2 eV and 25%, with differences under 50% off and 85% right in sign). RPBE met it. Trends between faces are barely tested. No measured case had a halogen, a precursor or a large ligand, or was on Mo or a silicide.", "A random 162 steps were searched again on PET-MAD alone, about three times as hard and from another seed. In rev-vdW-DF2 its top was over 0.1 eV lower (about 14% of a typical barrier) in 24, and that much higher in 11. Only 10 of the lower ones were converged saddles that lead to the products, and those were at most 0.5 eV lower.", "As a test of the program alone, VASP made r²SCAN+rVV10 single points on the same structures for 1099 steps of smaller fragments without spin. Its barriers differed from our DFT code's by a mean 0.004 eV (0.6% of their mean size), and by at most 0.03."], "outcome": "The top is a saddle that was converged on DFT's forces, with a negative curvature along its mode. DFT relaxations from its two sides gave the structures before and after it. Those could stop at 0.05 eV/Å, so either may be a shelf and no true minimum. The saddle's mode hardly changes the reacting Si–I distance, so it's mainly another motion, such as a turn, a slide or an approach to the slab.", "top_above_the_reactants_eV": {"rev-vdW-DF2": 0.17, "r²SCAN+rVV10": 0.21, "optB88-vdW": 0.18, "RPBE": 0.25, "range": "0.08 eV, 40% of their mean size (0.04 eV without RPBE)"}, "top_above_the_free_molecule_eV": {"rev-vdW-DF2": -0.52, "r²SCAN+rVV10": -0.47, "optB88-vdW": -0.57, "RPBE": 0.58, "range": "1.15 eV, 215% of their mean size (0.10 eV without RPBE)", "signs": "differ, but only by RPBE's"}, "reaction_energy_eV": {"rev-vdW-DF2": -1.65, "r²SCAN+rVV10": -1.63, "optB88-vdW": -1.55, "RPBE": -1.28, "range": "0.37 eV, 24% of their mean size (0.10 eV without RPBE)", "signs": "agree"}, "rates": {"about": "By transition-state theory, at kT/h over the highest in free energy of the top and the two sides, with no tunnelling, diffusion or count of equivalent paths. Where two fragments meet, a constant is per site, and is to be multiplied by both coverages. The adsorbate's atoms vibrate harmonically on a rigid slab, with imaginary modes and those under 50 cm⁻¹ raised to that, which understates the entropy of what is loosely bound.", "°C": [200, 300, 400], "forward": {"rev-vdW-DF2_zero_point_change_to_the_top_eV": -0.01, "rev-vdW-DF2_prefactor_over_the_top_at_300_°C_per_s": "2.5e+12", "log10_rate_constant_per_s": {"rev-vdW-DF2": [10.7, 11.0, 11.2], "r²SCAN+rVV10": [10.3, 10.7, 10.9], "optB88-vdW": [10.6, 10.9, 11.2], "RPBE": [9.9, 10.3, 10.6], "range": [0.8, 0.7, 0.6], "range_without_RPBE": [0.4, 0.3, 0.3]}}, "backward": {"rev-vdW-DF2_zero_point_change_to_the_top_eV": 0.01, "rev-vdW-DF2_prefactor_over_the_top_at_300_°C_per_s": "2.1e+12", "log10_rate_constant_per_s": {"rev-vdW-DF2": [-7.1, -3.8, -1.4], "r²SCAN+rVV10": [-7.4, -3.9, -1.5], "optB88-vdW": [-6.1, -2.9, -0.7], "RPBE": [-4.1, -1.2, 0.8], "range": [3.3, 2.7, 2.3], "range_without_RPBE": [1.3, 1.0, 0.8]}}, "from_the_gas": {"about": "Of an ideal gas that is trapped at every collision, and then either leaves or takes this step, on 15 sites a nm².", "collisions_per_site_and_s_at_10_Pa": [4300.0, 3900.0, 3600.0], "log10_chance_per_collision": {"rev-vdW-DF2": [-0.2, -0.7, -1.1], "r²SCAN+rVV10": [-0.5, -1.0, -1.5], "optB88-vdW": [-0.1, -0.4, -0.8], "RPBE": [-11.5, -10.2, -9.3], "range": [11.4, 9.8, 8.5], "range_without_RPBE": [0.4, 0.6, 0.7]}}}, "in_rev-vdW-DF2": {"apart": {"SiCl2I2*": "I to 1 Nb", "SiCl2I*": "Si to 1 Nb; I to 1 Nb and 1 Si", "I*": "I to 1 Nb and 1 Si"}, "along_the_path": {"before": {"eV_against_the_top_on_the_structures_mesh": -0.11, "parting_Si2–I4_Å": 2.56, "bonded": "I to 1 Nb"}, "top": {"eV_against_the_top_on_the_structures_mesh": 0.0, "parting_Si2–I4_Å": 2.58, "bonded": "I to 1 Nb (×2)"}, "after": {"eV_against_the_top_on_the_structures_mesh": -1.4, "parting_Si2–I4_Å": 3.73, "bonded": "Si to 1 Si; I to 1 Nb and 1 Si; I to 1 Nb"}}, "at_the_top": {"bonds_to_the_slab_Å": {"I4–Nb(s)": [3.0], "I5–Nb(s)": [3.51]}, "own_bonds_Å": {"Cl1–Si2": 2.06, "Si2–Cl3": 2.06, "Si2–I4": 2.58, "Si2–I5": 2.52}, "bader_charge_e": -0.11, "bader_charges_e": {"Cl1": -0.71, "Si2": 1.93, "Cl3": -0.72, "I4": -0.27, "I5": -0.34}, "work_function_eV": {"clean": 4.98, "with_it": 4.62}, "d_band_centre_of_the_bonded_atoms_when_clean_eV": 0.64, "largest_move_of_a_slab_atom_Å": 0.19, "wavenumbers_cm-1": "22i 19 27 33 39 53 74 98 106 123 133 210 341 486 551", "structure_Å": "Cl1 0.00 0.00 5.44; Si2 0.29 -0.01 3.40; Cl3 1.83 -1.30 2.94; I4 -1.83 -0.98 2.29; I5 1.05 2.30 2.73; Nb(s) -1.46 -1.33 -0.66; Nb(s) 1.75 2.24 -0.70"}}, "notes": ["SiCl2I2* is taken as it lands from the gas, with no full bond from its Si to the slab. A form with one may be much lower, and may be the one in which it lands on another face.", "In RPBE the reactant lies above the free molecule at this structure, so that method's rates here mean little."], "run_times": ["a search for a fragment's poses with the learned potential PET-MAD (92 atoms): 782 s on 16 vCPUs (AMD EPYC).", "a search for a step's saddles with the learned potential PET-MAD (92 atoms): 778 s on 16 vCPUs (AMD EPYC).", "rev-vdW-DF2 search for a saddle and its ends in our DFT code, with the learned potential PET-MAD choosing the steps, 2 runs (92 atoms): 492 to 1,470 s each on 16 vCPUs (AMD EPYC).", "rev-vdW-DF2 relaxation of a slab in our DFT code (87 atoms): 33 s on 16 vCPUs (AMD EPYC).", "rev-vdW-DF2 single point on a slab in our DFT code, with a search for lower electronic states, 3 runs (87 to 92 atoms): 26 to 355 s each on 16 vCPUs (AMD EPYC).", "r²SCAN+rVV10 single point on a slab in our DFT code, with a search for lower electronic states, 2 runs (87 to 92 atoms): 167 to 210 s each on 16 vCPUs (AMD EPYC).", "optB88-vdW single point on a slab in our DFT code, with a search for lower electronic states, 2 runs (87 to 92 atoms): 63 to 74 s each on 16 vCPUs (AMD EPYC).", "RPBE single point on a slab in our DFT code, with a search for lower electronic states, 2 runs (87 to 92 atoms): 36 to 49 s each on 16 vCPUs (AMD EPYC).", "searches for saddles and their ends with a learned potential, and not DFT (92 atoms): 27 s on one shared H100.", "rev-vdW-DF2 force constants of an adsorbate by finite differences in our DFT code (92 atoms): 454 s on 16 vCPUs (AMD EPYC)."]}